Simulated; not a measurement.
{"material": "amorphous Al₀.₇Ga₀.₃O₁.₀₉N₀.₂₇ on Ge", "family": "amorphous insulators on silicon, germanium and other cubic channels", "design": {"channel": "Ge", "host": "Al", "guest": "Ga", "share": 0.3, "nitrogen": 0.2}, "what": "one periodic stack of amorphous Al₀.₇Ga₀.₃O₁.₀₉N₀.₂₇ and Ge(001), with two interfaces", "formula": "Al47Ga20Ge88N21O85", "method": "A stack is periodic, with two abrupt interfaces on Ge(001), and has no native oxide, interlayer, hydrogen or fixed charge. The insulator has just enough extra anions to take the electrons of the faces' cut bonds. The insulator was melted and quenched between the faces by the learned potential PET-MAD, with every mass set to 25 u, under restraints that keep the channel whole, its back bonds free of anions, the anions apart and the film unpolarised. Then r²SCAN relaxed it for up to about eight steps at one k-point, with the channel's inner planes held, and lined up the two sides by the potentials at their atoms. The insulator's edges are medians over 6 cells of the glass alone, which PET-MAD quenched and r²SCAN relaxed. They are from PBE0 with 1/ε∞ of exact exchange, in one snapshot of PET-MAD's zero-point and 300 K vibrations. The channel's edges are HSE06's at r²SCAN's lattice, with the valence edge raised as spin–orbit coupling raises r²SCAN's. The code is our DFT code, but for the channel's lattice and spin–orbit shift and the glass's ε∞, which are VASP's.", "check_against_measurements": {"summary": "This method failed its check, against internal photoemission from one group on 12 channels and photoemission from seven groups on silicon. Between channels, a change in the insulator's conduction edge over the channel's valence edge was 0.68 eV off (root mean square), where 0.5 was allowed and predicting no change gives 0.70. A change of insulator was 0.69 eV off for electrons, against 0.64, and 0.87 for holes, against 0.92. Without silica, both were about twice as far off as predicting no change. Against internal photoemission, the conduction edges of insulators other than silica lay 0.5 eV too low on silicon, on average, and 0.5 eV too high on germanium. Barriers for holes were 0.7 eV too high on average, and Al₂O₃'s and HfO₂'s on silicon 0.9 to 2.3 eV too high. Nine of the alloy channels weren't compared, SiGe among them. The channel's gap, which the barrier for electrons subtracts, is unchecked, as are the density, the permittivity and the bonds.", "properties": {}}, "caveats": ["The potential feels no long-range field, and it sets where the ions near the interface end up, and so the interface's dipole. Melting eight pairs again in r²SCAN moved their mean barriers by up to 0.7 eV, and the standard errors leave that out.", "A stack has a gap if r²SCAN gives it over 0.3 eV at its one k-point. The others are averaged in, and the mean is unsound if they are the majority.", "By our own rule, a cell is partly crystallised if its cations' strongest Bragg peak is over half a perfect crystal's. Glassy ones have 0.15 to 0.4 of it, and some lie between.", "The hybrid's gaps of these glasses can miss those of real films by about 2 eV either way. Silica's is 9.9 eV against a measured 8.9 (Afanas'ev and Stesmans, 2000)."], "against_photoemission": "This very pair wasn't compared. In the check's Al₂O₃ on Ge, the insulator's conduction edge over the channel's valence edge is 0.58 eV above one group's measured value, and the barrier for holes is 0.48 eV above what follows from that group's gap of the insulator. Nitrogen moves the valence edge, and this design may miss by another amount.", "this_stack": {"electron_barrier_ev": 2.454, "hole_barrier_ev": 1.856, "r2scan_gap_at_one_k_point_ev": 0.083}, "mean_of_all_stacks": {"electron_barrier_ev": 1.652, "hole_barrier_ev": 2.66, "percent_with_a_gap": 70.0}, "partly_crystallised": false, "strongest_bragg_peak_of_the_cations": 0.193, "mean_atom_of_the_channel_faces": {"bonds_to_insulator_anions": 1.938, "bonds_to_insulator_cations": 0.25, "bonds_along_the_face": 0.0, "share_with_under_four_bonds": 0.0}, "largest_force_left_ev_angstrom": 0.055, "quench_ps": 13.8, "structure_from_learned_potential": {"lattice_angstrom": [[11.361, 0.0, 0.0], [0.0, 11.361, 0.0], [0.0, 0.0, 32.971]], "sites_fractional": [["Ge", 0.0525, 0.0137, 0.4317], ["Ge", 0.2322, 0.2497, 0.4226], ["Ge", 0.9454, 0.4692, 0.4283], ["Ge", 0.2794, 0.7258, 0.4433], ["Ge", 0.5418, 0.0585, 0.4304], ["Ge", 0.7551, 0.238, 0.4273], ["Ge", 0.4739, 0.441, 0.43], ["Ge", 0.7309, 0.7418, 0.444], ["Ge", 0.1103, 0.3855, 0.386], ["Ge", 0.3774, 0.1299, 0.3837], ["Ge", 0.1431, 0.8526, 0.3928], ["Ge", 0.3877, 0.6144, 0.3894], ["Ge", 0.629, 0.3623, 0.385], ["Ge", 0.888, 0.1091, 0.3892], ["Ge", 0.6309, 0.8791, 0.3946], ["Ge", 0.8481, 0.6285, 0.3897], ["Ge", 0.9975, 0.2473, 0.3447], ["Ge", 0.2507, 0.9918, 0.346], ["Ge", 0.9972, 0.7458, 0.3485], ["Ge", 0.2485, 0.5055, 0.3454], ["Ge", 0.4996, 0.2498, 0.3415], ["Ge", 0.7509, 0.9965, 0.3465], ["Ge", 0.5046, 0.7542, 0.3475], ["Ge", 0.744, 0.5, 0.3436], ["Ge", 0.125, 0.125, 0.3015], ["Ge", 0.375, 0.375, 0.3015], ["Ge", 0.125, 0.625, 0.3015], ["Ge", 0.375, 0.875, 0.3015], ["Ge", 0.625, 0.125, 0.3015], ["Ge", 0.875, 0.375, 0.3015], ["Ge", 0.625, 0.625, 0.3015], ["Ge", 0.875, 0.875, 0.3015], ["Ge", 0.0, 0.0, 0.2584], ["Ge", 0.25, 0.25, 0.2584], ["Ge", 0.0, 0.5, 0.2584], ["Ge", 0.25, 0.75, 0.2584], ["Ge", 0.5, 0.0, 0.2584], ["Ge", 0.75, 0.25, 0.2584], ["Ge", 0.5, 0.5, 0.2584], ["Ge", 0.75, 0.75, 0.2584], ["Ge", 0.125, 0.375, 0.2154], ["Ge", 0.375, 0.125, 0.2154], ["Ge", 0.125, 0.875, 0.2154], ["Ge", 0.375, 0.625, 0.2154], ["Ge", 0.625, 0.375, 0.2154], ["Ge", 0.875, 0.125, 0.2154], ["Ge", 0.625, 0.875, 0.2154], ["Ge", 0.875, 0.625, 0.2154], ["Ge", 0.0, 0.25, 0.1723], ["Ge", 0.25, 0.0, 0.1723], ["Ge", 0.0, 0.75, 0.1723], ["Ge", 0.25, 0.5, 0.1723], ["Ge", 0.5, 0.25, 0.1723], ["Ge", 0.75, 0.0, 0.1723], ["Ge", 0.5, 0.75, 0.1723], ["Ge", 0.75, 0.5, 0.1723], ["Ge", 0.125, 0.125, 0.1292], ["Ge", 0.375, 0.375, 0.1292], ["Ge", 0.125, 0.625, 0.1292], ["Ge", 0.375, 0.875, 0.1292], ["Ge", 0.625, 0.125, 0.1292], ["Ge", 0.875, 0.375, 0.1292], ["Ge", 0.625, 0.625, 0.1292], ["Ge", 0.875, 0.875, 0.1292], ["Ge", 0.009, 0.9939, 0.0849], ["Ge", 0.2512, 0.2548, 0.0863], ["Ge", 0.0023, 0.4966, 0.0863], ["Ge", 0.2578, 0.7515, 0.0842], ["Ge", 0.5022, 0.9967, 0.0847], ["Ge", 0.7592, 0.2458, 0.0845], ["Ge", 0.5071, 0.4928, 0.084], ["Ge", 0.7514, 0.7525, 0.0854], ["Ge", 0.1226, 0.3724, 0.0415], ["Ge", 0.3868, 0.1381, 0.0448], ["Ge", 0.1565, 0.8974, 0.0395], ["Ge", 0.3903, 0.6279, 0.0415], ["Ge", 0.6443, 0.3751, 0.0399], ["Ge", 0.8859, 0.1156, 0.0416], ["Ge", 0.6322, 0.8763, 0.0397], ["Ge", 0.8849, 0.6301, 0.0453], ["Ge", 0.024, 0.2202, 0.9971], ["Ge", 0.259, 0.0595, 0.9921], ["Ge", 0.0337, 0.7475, 0.0088], ["Ge", 0.2375, 0.5219, 0.0036], ["Ge", 0.5459, 0.22, 0.0003], ["Ge", 0.7499, 0.0096, 0.9952], ["Ge", 0.5367, 0.729, 0.9963], ["Ge", 0.7571, 0.5207, 0.9983], ["O", 0.6487, 0.1195, 0.9784], ["Ga", 0.5158, 0.6843, 0.7411], ["O", 0.8399, 0.8171, 0.4721], ["Al", 0.7226, 0.4656, 0.7482], ["O", 0.1348, 0.301, 0.5859], ["O", 0.9414, 0.2694, 0.9554], ["O", 0.9184, 0.4126, 0.8767], ["O", 0.5724, 0.487, 0.5802], ["N", 0.096, 0.5503, 0.6013], ["O", 0.984, 0.0601, 0.891], ["Al", 0.0664, 0.4103, 0.8529], ["N", 0.4366, 0.9559, 0.5587], ["O", 0.3419, 0.9371, 0.8212], ["O", 0.9271, 0.3158, 0.6376], ["N", 0.9541, 0.157, 0.5216], ["Al", 0.9475, 0.8479, 0.5079], ["N", 0.3236, 0.4766, 0.545], ["O", 0.3812, 0.0602, 0.9593], ["O", 0.6849, 0.8436, 0.8021], ["Al", 0.408, 0.7974, 0.8243], ["O", 0.0642, 0.5692, 0.8384], ["O", 0.0086, 0.9394, 0.7262], ["Al", 0.791, 0.1371, 0.8144], ["O", 0.7085, 0.2114, 0.6596], ["N", 0.0799, 0.6631, 0.7586], ["Al", 0.4439, 0.2943, 0.6446], ["Al", 0.0501, 0.0967, 0.7117], ["O", 0.9903, 0.7744, 0.9572], ["Al", 0.3457, 0.3514, 0.8461], ["Ga", 0.0037, 0.9838, 0.8364], ["O", 0.5142, 0.7521, 0.8605], ["N", 0.7074, 0.4808, 0.8544], ["Al", 0.8131, 0.594, 0.8701], ["O", 0.374, 0.9832, 0.7037], ["Al", 0.6087, 0.101, 0.8613], ["Al", 0.8539, 0.4388, 0.6592], ["O", 0.1698, 0.6897, 0.6676], ["O", 0.8585, 0.344, 0.4523], ["Al", 0.6203, 0.3143, 0.6939], ["N", 0.4454, 0.4355, 0.816], ["Al", 0.2521, 0.6713, 0.7618], ["O", 0.6479, 0.6731, 0.6274], ["O", 0.2745, 0.0712, 0.6036], ["Ga", 0.1937, 0.2027, 0.627], ["O", 0.9706, 0.5531, 0.4705], ["N", 0.1336, 0.1451, 0.4486], ["Al", 0.085, 0.8357, 0.7566], ["O", 0.075, 0.3358, 0.8072], ["O", 0.1264, 0.1408, 0.6696], ["Al", 0.3692, 0.1929, 0.4913], ["N", 0.5771, 0.9491, 0.6381], ["O", 0.2481, 0.0974, 0.8967], ["O", 0.3508, 0.319, 0.901], ["O", 0.5427, 0.4126, 0.6581], ["O", 0.2289, 0.4552, 0.8646], ["O", 0.131, 0.0775, 0.8227], ["Al", 0.0022, 0.6843, 0.8106], ["O", 0.8231, 0.2827, 0.7989], ["Al", 0.0417, 0.6382, 0.6466], ["Ga", 0.7355, 0.4437, 0.5597], ["Ga", 0.1068, 0.1105, 0.5077], ["O", 0.893, 0.0362, 0.8027], ["O", 0.29, 0.2283, 0.8215], ["Ga", 0.6091, 0.6174, 0.4957], ["O", 0.6482, 0.0807, 0.8093], ["O", 0.3349, 0.2932, 0.7425], ["O", 0.1358, 0.6367, 0.9857], ["Al", 0.8503, 0.952, 0.7078], ["Ga", 0.5839, 0.5117, 0.8208], ["O", 0.3247, 0.8305, 0.4794], ["N", 0.6421, 0.5969, 0.7718], ["N", 0.5495, 0.77, 0.6955], ["Al", 0.4421, 0.5643, 0.5667], ["O", 0.364, 0.5912, 0.613], ["O", 0.8142, 0.9565, 0.9483], ["O", 0.6587, 0.9754, 0.8867], ["Ga", 0.6272, 0.1877, 0.5184], ["N", 0.7494, 0.6004, 0.5305], ["O", 0.4755, 0.0471, 0.7635], ["O", 0.4644, 0.813, 0.7744], ["Al", 0.4555, 0.8876, 0.6748], ["O", 0.8497, 0.668, 0.8222], ["Al", 0.0676, 0.6455, 0.9306], ["Al", 0.6626, 0.8094, 0.6588], ["O", 0.8906, 0.4634, 0.7559], ["O", 0.8135, 0.8649, 0.6617], ["Ga", 0.6735, 0.6951, 0.5712], ["Al", 0.8564, 0.1715, 0.6478], ["O", 0.9494, 0.5542, 0.6791], ["O", 0.488, 0.1838, 0.6083], ["O", 0.1078, 0.2935, 0.894], ["N", 0.4929, 0.5137, 0.4775], ["O", 0.3582, 0.8361, 0.6373], ["O", 0.4993, 0.7689, 0.9475], ["Al", 0.6135, 0.9727, 0.7712], ["Ga", 0.4262, 0.4108, 0.7601], ["O", 0.466, 0.1327, 0.8734], ["O", 0.7113, 0.7105, 0.8956], ["N", 0.1371, 0.1403, 0.968], ["Ga", 0.852, 0.0697, 0.5542], ["Al", 0.3616, 0.9569, 0.5072], ["N", 0.4933, 0.2044, 0.689], ["O", 0.2957, 0.6862, 0.8163], ["Ga", 0.6827, 0.8406, 0.8581], ["Al", 0.3469, 0.9468, 0.759], ["O", 0.7668, 0.4775, 0.6176], ["Ga", 0.5771, 0.1049, 0.654], ["Al", 0.3087, 0.917, 0.5955], ["Al", 0.4391, 0.4135, 0.9341], ["N", 0.7565, 0.1765, 0.8709], ["O", 0.4696, 0.2093, 0.5305], ["N", 0.2671, 0.0959, 0.5208], ["Al", 0.5498, 0.6788, 0.9079], ["O", 0.0434, 0.9507, 0.4827], ["Al", 0.8205, 0.034, 0.8974], ["Al", 0.3856, 0.1584, 0.9174], ["Ga", 0.2891, 0.0736, 0.8431], ["O", 0.0427, 0.8368, 0.8106], ["O", 0.929, 0.6523, 0.9011], ["O", 0.2411, 0.5927, 0.467], ["N", 0.6433, 0.1601, 0.4579], ["N", 0.9219, 0.4377, 0.5453], ["Al", 0.9395, 0.4044, 0.931], ["O", 0.9175, 0.9157, 0.5546], ["O", 0.24, 0.8276, 0.7513], ["O", 0.717, 0.9674, 0.7323], ["Al", 0.3302, 0.4855, 0.4921], ["Ga", 0.0097, 0.4004, 0.5902], ["Al", 0.8672, 0.8822, 0.6084], ["Al", 0.5951, 0.9529, 0.5807], ["O", 0.4358, 0.0518, 0.471], ["Al", 0.3892, 0.144, 0.7285], ["O", 0.6527, 0.6282, 0.9823], ["O", 0.9008, 0.0957, 0.6913], ["O", 0.4887, 0.278, 0.9541], ["O", 0.1907, 0.6906, 0.904], ["O", 0.8632, 0.0552, 0.6108], ["O", 0.8223, 0.4821, 0.9525], ["Al", 0.1702, 0.1945, 0.7853], ["Ga", 0.8642, 0.7977, 0.92], ["O", 0.3018, 0.3343, 0.6319], ["Al", 0.2784, 0.7061, 0.6317], ["O", 0.3761, 0.5842, 0.7441], ["Ga", 0.2126, 0.6202, 0.857], ["Ga", 0.7786, 0.3359, 0.8572], ["Ga", 0.8847, 0.3023, 0.5144], ["O", 0.5925, 0.3738, 0.7446], ["Al", 0.9557, 0.323, 0.7738], ["Al", 0.9513, 0.5976, 0.7327], ["O", 0.0019, 0.7094, 0.529], ["Al", 0.6186, 0.5183, 0.6298], ["O", 0.5259, 0.6851, 0.5425], ["O", 0.7182, 0.847, 0.5836], ["O", 0.2973, 0.4509, 0.958], ["O", 0.0756, 0.484, 0.932], ["Ga", 0.243, 0.4514, 0.5933], ["Al", 0.2048, 0.3979, 0.9165], ["Al", 0.1036, 0.1435, 0.9103], ["O", 0.5022, 0.5345, 0.9142], ["O", 0.8568, 0.8877, 0.8733], ["O", 0.21, 0.7897, 0.5847], ["O", 0.0414, 0.2112, 0.7488], ["N", 0.3408, 0.3314, 0.4583], ["Al", 0.7536, 0.7155, 0.7816], ["O", 0.2467, 0.0852, 0.7532], ["O", 0.7493, 0.4189, 0.697], ["Al", 0.0795, 0.7057, 0.5754], ["N", 0.7284, 0.3041, 0.5312], ["Al", 0.3934, 0.1197, 0.5695], ["Al", 0.9136, 0.5787, 0.5185], ["O", 0.9731, 0.7535, 0.6136], ["O", 0.6818, 0.055, 0.5489], ["O", 0.8489, 0.7114, 0.7403]]}, "structure_after_r2scan": {"lattice_angstrom": [[11.361, 0.0, 0.0], [0.0, 11.361, 0.0], [0.0, 0.0, 32.971]], "sites_fractional": [["Ge", 0.046, 0.0124, 0.4327], ["Ge", 0.2256, 0.2462, 0.4223], ["Ge", 0.9367, 0.4674, 0.4292], ["Ge", 0.2728, 0.7226, 0.4443], ["Ge", 0.5327, 0.0561, 0.431], ["Ge", 0.7477, 0.2342, 0.4286], ["Ge", 0.4659, 0.4311, 0.4333], ["Ge", 0.7204, 0.7378, 0.4443], ["Ge", 0.105, 0.3856, 0.3866], ["Ge", 0.3729, 0.1279, 0.3837], ["Ge", 0.1378, 0.8512, 0.3926], ["Ge", 0.3851, 0.6114, 0.3899], ["Ge", 0.6221, 0.3613, 0.3858], ["Ge", 0.8823, 0.1092, 0.3892], ["Ge", 0.626, 0.8782, 0.3945], ["Ge", 0.8438, 0.6282, 0.3898], ["Ge", 0.9953, 0.2455, 0.3451], ["Ge", 0.2479, 0.9894, 0.3462], ["Ge", 0.9947, 0.7431, 0.3482], ["Ge", 0.2466, 0.5035, 0.3459], ["Ge", 0.4965, 0.247, 0.3416], ["Ge", 0.7478, 0.9948, 0.3464], ["Ge", 0.5021, 0.7513, 0.3476], ["Ge", 0.7412, 0.4979, 0.3441], ["Ge", 0.125, 0.125, 0.3015], ["Ge", 0.375, 0.375, 0.3015], ["Ge", 0.125, 0.625, 0.3015], ["Ge", 0.375, 0.875, 0.3015], ["Ge", 0.625, 0.125, 0.3015], ["Ge", 0.875, 0.375, 0.3015], ["Ge", 0.625, 0.625, 0.3015], ["Ge", 0.875, 0.875, 0.3015], ["Ge", 0.0, 0.0, 0.2584], ["Ge", 0.25, 0.25, 0.2584], ["Ge", 0.0, 0.5, 0.2584], ["Ge", 0.25, 0.75, 0.2584], ["Ge", 0.5, 0.0, 0.2584], ["Ge", 0.75, 0.25, 0.2584], ["Ge", 0.5, 0.5, 0.2584], ["Ge", 0.75, 0.75, 0.2584], ["Ge", 0.125, 0.375, 0.2154], ["Ge", 0.375, 0.125, 0.2154], ["Ge", 0.125, 0.875, 0.2154], ["Ge", 0.375, 0.625, 0.2154], ["Ge", 0.625, 0.375, 0.2154], ["Ge", 0.875, 0.125, 0.2154], ["Ge", 0.625, 0.875, 0.2154], ["Ge", 0.875, 0.625, 0.2154], ["Ge", 0.0, 0.25, 0.1723], ["Ge", 0.25, 0.0, 0.1723], ["Ge", 0.0, 0.75, 0.1723], ["Ge", 0.25, 0.5, 0.1723], ["Ge", 0.5, 0.25, 0.1723], ["Ge", 0.75, 0.0, 0.1723], ["Ge", 0.5, 0.75, 0.1723], ["Ge", 0.75, 0.5, 0.1723], ["Ge", 0.125, 0.125, 0.1292], ["Ge", 0.375, 0.375, 0.1292], ["Ge", 0.125, 0.625, 0.1292], ["Ge", 0.375, 0.875, 0.1292], ["Ge", 0.625, 0.125, 0.1292], ["Ge", 0.875, 0.375, 0.1292], ["Ge", 0.625, 0.625, 0.1292], ["Ge", 0.875, 0.875, 0.1292], ["Ge", 0.0078, 0.9942, 0.0852], ["Ge", 0.2479, 0.2567, 0.0865], ["Ge", 0.9984, 0.4991, 0.0868], ["Ge", 0.254, 0.7534, 0.0845], ["Ge", 0.4985, 0.9994, 0.0849], ["Ge", 0.7593, 0.245, 0.0864], ["Ge", 0.5036, 0.4957, 0.0853], ["Ge", 0.7481, 0.7543, 0.0861], ["Ge", 0.115, 0.3721, 0.0417], ["Ge", 0.3834, 0.1422, 0.0448], ["Ge", 0.1527, 0.8977, 0.0384], ["Ge", 0.382, 0.6264, 0.042], ["Ge", 0.6436, 0.3769, 0.0444], ["Ge", 0.8806, 0.115, 0.0424], ["Ge", 0.6256, 0.8765, 0.0401], ["Ge", 0.8778, 0.6303, 0.0456], ["Ge", 0.0145, 0.2208, 0.9977], ["Ge", 0.2529, 0.069, 0.992], ["Ge", 0.025, 0.7487, 0.0098], ["Ge", 0.2257, 0.5238, 0.0049], ["Ge", 0.5417, 0.2349, 0.0027], ["Ge", 0.7382, 0.0152, 0.9963], ["Ge", 0.5278, 0.7274, 0.998], ["Ge", 0.7477, 0.5195, 0.0004], ["O", 0.6394, 0.1283, 0.9814], ["Ga", 0.4957, 0.68, 0.7418], ["O", 0.8268, 0.8161, 0.4725], ["Al", 0.7018, 0.4669, 0.7481], ["O", 0.1135, 0.2962, 0.5861], ["O", 0.9271, 0.2669, 0.957], ["O", 0.9082, 0.4042, 0.8775], ["O", 0.5549, 0.4847, 0.5802], ["N", 0.0788, 0.5482, 0.602], ["O", 0.9679, 0.0575, 0.891], ["Al", 0.0536, 0.4074, 0.8528], ["N", 0.4215, 0.9541, 0.5598], ["O", 0.3204, 0.9344, 0.8206], ["O", 0.907, 0.3142, 0.6387], ["N", 0.9412, 0.156, 0.5224], ["Al", 0.9342, 0.8469, 0.5084], ["N", 0.3066, 0.4701, 0.546], ["O", 0.3724, 0.0804, 0.9581], ["O", 0.6622, 0.8454, 0.8023], ["Al", 0.3864, 0.7956, 0.8244], ["O", 0.0464, 0.5684, 0.8404], ["O", 0.9895, 0.9395, 0.7266], ["Al", 0.7786, 0.1394, 0.8143], ["O", 0.6868, 0.2102, 0.6605], ["N", 0.06, 0.6613, 0.7595], ["Al", 0.4209, 0.2941, 0.6455], ["Al", 0.028, 0.0972, 0.7114], ["O", 0.9733, 0.7718, 0.9588], ["Al", 0.3341, 0.3456, 0.8489], ["Ga", 0.9845, 0.9835, 0.8348], ["O", 0.4927, 0.7626, 0.8615], ["N", 0.6923, 0.4805, 0.8562], ["Al", 0.7904, 0.601, 0.8704], ["O", 0.359, 0.9798, 0.7044], ["Al", 0.5972, 0.1082, 0.861], ["Al", 0.8344, 0.4383, 0.6598], ["O", 0.1531, 0.6865, 0.6682], ["O", 0.8521, 0.3398, 0.4528], ["Al", 0.5988, 0.3146, 0.6943], ["N", 0.43, 0.4307, 0.8177], ["Al", 0.232, 0.6691, 0.7624], ["O", 0.6269, 0.6713, 0.6284], ["O", 0.2554, 0.0674, 0.6034], ["Ga", 0.1731, 0.1983, 0.6267], ["O", 0.9553, 0.5511, 0.4718], ["N", 0.126, 0.144, 0.4492], ["Al", 0.0654, 0.8341, 0.7566], ["O", 0.0659, 0.3441, 0.8051], ["O", 0.1094, 0.1333, 0.6696], ["Al", 0.3588, 0.1899, 0.4917], ["N", 0.5594, 0.9482, 0.6392], ["O", 0.2279, 0.085, 0.8939], ["O", 0.3368, 0.3149, 0.9053], ["O", 0.5216, 0.4113, 0.6581], ["O", 0.2151, 0.4526, 0.8669], ["O", 0.1018, 0.0844, 0.819], ["Al", 0.9849, 0.6822, 0.8112], ["O", 0.8148, 0.2833, 0.7994], ["Al", 0.0249, 0.636, 0.6472], ["Ga", 0.7195, 0.4429, 0.5599], ["Ga", 0.0949, 0.1108, 0.5091], ["O", 0.8674, 0.0273, 0.8025], ["O", 0.2706, 0.2273, 0.8242], ["Ga", 0.5943, 0.6161, 0.497], ["O", 0.6339, 0.0889, 0.8088], ["O", 0.305, 0.2876, 0.7475], ["O", 0.1224, 0.6357, 0.9869], ["Al", 0.8329, 0.9505, 0.7076], ["Ga", 0.5683, 0.5078, 0.8219], ["O", 0.3134, 0.8284, 0.4803], ["N", 0.6233, 0.5966, 0.7731], ["N", 0.5333, 0.7686, 0.6965], ["Al", 0.4242, 0.5613, 0.5671], ["O", 0.3468, 0.5894, 0.6135], ["O", 0.7982, 0.9607, 0.9492], ["O", 0.6406, 0.9804, 0.8866], ["Ga", 0.6142, 0.1853, 0.5192], ["N", 0.7331, 0.6009, 0.5317], ["O", 0.4613, 0.041, 0.7643], ["O", 0.4376, 0.8046, 0.7741], ["Al", 0.4385, 0.8852, 0.6748], ["O", 0.8309, 0.6716, 0.8228], ["Al", 0.048, 0.6428, 0.9313], ["Al", 0.6461, 0.809, 0.6589], ["O", 0.8709, 0.4643, 0.7557], ["O", 0.7968, 0.8634, 0.6619], ["Ga", 0.6547, 0.6937, 0.5722], ["Al", 0.8345, 0.1704, 0.6482], ["O", 0.9299, 0.554, 0.6793], ["O", 0.4652, 0.1836, 0.6095], ["O", 0.0957, 0.2898, 0.8951], ["N", 0.48, 0.5088, 0.48], ["O", 0.3407, 0.834, 0.6377], ["O", 0.4886, 0.7715, 0.9498], ["Al", 0.6025, 0.9779, 0.7719], ["Ga", 0.4037, 0.409, 0.7618], ["O", 0.4584, 0.1498, 0.8727], ["O", 0.689, 0.7132, 0.8956], ["N", 0.1267, 0.1415, 0.9681], ["Ga", 0.8383, 0.0681, 0.5546], ["Al", 0.35, 0.9556, 0.5079], ["N", 0.4703, 0.2055, 0.6904], ["O", 0.2755, 0.6832, 0.8172], ["Ga", 0.6629, 0.8449, 0.8585], ["Al", 0.3319, 0.9396, 0.7593], ["O", 0.7483, 0.476, 0.618], ["Ga", 0.5545, 0.1053, 0.6546], ["Al", 0.2924, 0.9142, 0.5956], ["Al", 0.4247, 0.4223, 0.9352], ["N", 0.7462, 0.1773, 0.8709], ["O", 0.4572, 0.2064, 0.5312], ["N", 0.256, 0.0956, 0.5213], ["Al", 0.528, 0.6861, 0.9074], ["O", 0.0323, 0.9495, 0.4835], ["Al", 0.8046, 0.0353, 0.8973], ["Al", 0.3602, 0.1507, 0.9115], ["Ga", 0.252, 0.0678, 0.838], ["O", 0.0254, 0.8352, 0.8111], ["O", 0.907, 0.6512, 0.9029], ["O", 0.2316, 0.5899, 0.4675], ["N", 0.6351, 0.1562, 0.4587], ["N", 0.9044, 0.4371, 0.5464], ["Al", 0.9241, 0.4008, 0.9315], ["O", 0.9018, 0.914, 0.555], ["O", 0.2195, 0.8249, 0.7512], ["O", 0.7002, 0.9657, 0.732], ["Al", 0.3171, 0.4817, 0.4933], ["Ga", 0.9911, 0.3987, 0.5914], ["Al", 0.8513, 0.8798, 0.6087], ["Al", 0.579, 0.9519, 0.5816], ["O", 0.4254, 0.0491, 0.4713], ["Al", 0.3729, 0.1364, 0.7295], ["O", 0.6391, 0.6225, 0.9849], ["O", 0.8794, 0.0966, 0.6921], ["O", 0.5047, 0.3209, 0.9613], ["O", 0.1697, 0.6914, 0.9048], ["O", 0.8459, 0.0537, 0.6115], ["O", 0.8099, 0.4786, 0.9547], ["Al", 0.1697, 0.212, 0.7797], ["Ga", 0.8489, 0.7994, 0.921], ["O", 0.2779, 0.3337, 0.6339], ["Al", 0.2606, 0.7043, 0.6318], ["O", 0.355, 0.5776, 0.7451], ["Ga", 0.1956, 0.6173, 0.8587], ["Ga", 0.7676, 0.3373, 0.8575], ["Ga", 0.8711, 0.3017, 0.5151], ["O", 0.5694, 0.3753, 0.7448], ["Al", 0.9437, 0.3268, 0.7729], ["Al", 0.9313, 0.5985, 0.7327], ["O", 0.9857, 0.7082, 0.5296], ["Al", 0.5997, 0.5157, 0.6299], ["O", 0.508, 0.6826, 0.543], ["O", 0.701, 0.8451, 0.585], ["O", 0.2811, 0.4545, 0.959], ["O", 0.0591, 0.4819, 0.9337], ["Ga", 0.2245, 0.45, 0.5942], ["Al", 0.1887, 0.3958, 0.9184], ["Al", 0.0875, 0.1397, 0.9101], ["O", 0.4732, 0.5448, 0.9115], ["O", 0.8366, 0.8873, 0.8744], ["O", 0.1931, 0.7869, 0.5852], ["O", 0.0299, 0.2172, 0.7467], ["N", 0.334, 0.3283, 0.4585], ["Al", 0.7339, 0.7177, 0.7817], ["O", 0.2367, 0.0812, 0.7555], ["O", 0.7274, 0.4198, 0.6972], ["Al", 0.0626, 0.7034, 0.576], ["N", 0.7133, 0.3044, 0.5304], ["Al", 0.3756, 0.1184, 0.5698], ["Al", 0.8964, 0.578, 0.5196], ["O", 0.9567, 0.7515, 0.6142], ["O", 0.6668, 0.0534, 0.55], ["O", 0.8286, 0.712, 0.7404]]}, "definitions": "The barrier for holes is the channel's valence edge less the insulator's, and that for electrons is the insulator's conduction edge less the channel's. By our own rule, the glass's valence edge passes over one filled level for every 20 anions, which in oxides usually puts it 0.2 to 0.7 eV under the highest, and with nitrogen can put it further. Its conduction edge passes over up to as many empty levels that are spread over fewer than ten atoms.", "run_times": ["r²SCAN and HSE06 on the channel's crystal in our DFT code (8 atoms): 44 s on 16 vCPUs (Intel Xeon).", "melt, quench and vibrations of the glass with PET-MAD, 6 runs (125 atoms): 2,751 to 3,594 s each on 4 vCPUs (AMD EPYC).", "r²SCAN relaxation of the glass in our DFT code, 6 runs (125 atoms): 115 to 671 s each on 16 vCPUs (AMD EPYC, Intel Xeon).", "levels of the glass in our DFT code, once with HSE06 and twice with dielectric-dependent PBE0, 6 runs (125 atoms): 242 to 431 s each on 16 vCPUs (AMD EPYC, Intel Xeon).", "melt and quench of the insulator on the channel with PET-MAD, 10 runs (261 atoms): 768 to 1,365 s each on 16 vCPUs (AMD EPYC, Intel Xeon).", "r²SCAN relaxation of the stack in our DFT code, 10 runs (261 atoms): 346 to 709 s each on 16 vCPUs (Intel Xeon)."]}